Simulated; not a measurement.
{"formula": "TiO2", "space_group": "I4_1/amd", "property": "the optical frequencies, with the atoms that move in each", "method": {"name": "lattice dynamics at Γ, starting from the crystal as relaxed in BLYP", "program": "our DFT code", "run_in": "BLYP", "as_run": ["Our DFT code calculated the vibrations at Γ by perturbation theory in BLYP, for the relaxed crystal."], "in_general": "The harmonic frequencies at the zone centre of the primitive cell are calculated in the ground state's own method and magnetic order, for a metal or an insulator. They leave out the longitudinal shift, anharmonicity and the rest of the zone, so they can't show that a crystal is stable. Against 15 or more crystals' measurements, r²SCAN's and HSE06's highest frequency was typically 2 or 3% off, more if soft. Our DFT code gives the force constants, or VASP the forces on displaced atoms, from which our own scripts take them. The scripts impose the crystal's symmetry and the acoustic sum rule, and find the modes."}, "notes": ["Our DFT code calculated the vibrations at Γ by perturbation theory in BLYP, for the relaxed crystal."], "structure": {"origin_choice": 2, "cell": {"a": 3.819, "c": 9.84}, "sites": [["Ti", "4a", 0, 0.75, 0.125], ["O", "8e", 0, 0.25, 0.0805]], "relaxed_in": "BLYP", "starting_structure": "a measured one from the Crystallography Open Database"}, "values": {"lowest_optical_vibration_at_Γ_in_cm⁻¹": 103, "highest_vibration_at_Γ_without_the_longitudinal_shift_in_cm⁻¹": 590}, "notes_on_the_results": {"notes": ["Optical vibrations at Γ in cm⁻¹, each with the element that has the largest share of its kinetic energy: 103 (×2, 100% Ti), 181 (×2, 100% O), 196 (×2, 60% O), 281 (60% O), 351 (95% Ti), 386 (×2, 100% O), 474 (95% O), 485 (100% O), 507 (100% O), 590 (×2, 100% O). In a polar crystal these are the transverse frequencies.", "Each element's frequency in cm⁻¹, if one of its atoms moved in every primitive cell, all in step, with the other atoms held, as a root mean square over sites and directions: Ti 188 and O 394. That leaves out the forces between an atom and its own copies, the nearest 3.8 Å away, so an atom that moved alone could be far faster. The root mean square of all the frequencies at Γ, with the three acoustic ones as zero, is 340 cm⁻¹."]}, "run_times": {"this_calculation": ["Our DFT code, BLYP DFPT Γ-point phonons with their ground state (6 atoms, 200 k-points): 18 s on 4 vCPUs (Intel Xeon)."]}}